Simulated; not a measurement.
{"formula": "NiCu", "space_group": "P4/mmm", "property": "orbital make-up of the electronic states", "method": {"name": "r²SCAN, with Löwdin's projections of the states", "program": "our DFT code", "known_error": "In our tests on 61 crystals, our DFT code and VASP agreed within 0.05 eV on a centre and 1 point on a share nine times in ten, but another choice of orbitals often changes a share by 10 to 60% of itself, and typically moves a centre by 0.1 eV, or by 0.3 for an early metal's d and 0.7 for a metal's p."}, "notes": ["Our DFT code projects the states on free atoms' orbitals, made orthogonal by Löwdin's method, and our own script averages over energy, so counts and shares are approximate.", "A shell's centre is the mean energy of the middle 80% of its filled states, over all its element's atoms, and its marks are the means around their 10% and 90% points. Its count includes its share of the bonds, so a formally empty shell has one too.", "Energies are from the Fermi level, and states are counted down to −12 eV. A shell may have gaps between its marks, so its centre is a mean and needn't be a level. Weight in a distant band can pull a mark far out, and the centre too.", "Densities of states are of both spins, and are converged to about 5%, except beside narrow peaks and in dips. Those at the Fermi level are averaged over about 0.1 eV, so beside a steep edge they take in its tail.", "The rest of the states lies in shells that aren't named, such as most elements' outer s, or in no orbital, as between the atoms. Most metals' empty p shells aren't projected on, so their neighbours' counts and shares take in part of that weight."], "caution": "The crystal's structure or ground state is in some doubt; see the notes after the results.", "structure": {"cell": {"a": 2.484, "c": 3.531}, "sites": [["Ni", "1a", 0, 0, 0], ["Cu", "1d", 0.5, 0.5, 0.5]], "relaxed_in": "r²SCAN", "starting_structure": "an ordered model of a disordered alloy, made by putting other elements into a structure from the Materials Project or the Crystallography Open Database and relaxing it with the learned potential PET-OMat"}, "values": {"filled_shells": {"Ni 3d": {"electrons_per_atom": 8.9, "centre_eV": -1.52, "lower_mark_eV": -3.8, "upper_mark_eV": -0.3}, "Cu 3d": {"electrons_per_atom": 9.7, "centre_eV": -3.02, "lower_mark_eV": -4.4, "upper_mark_eV": -1.3}}, "states_at_the_fermi_level_per_eV_per_atom": 0.92, "mean_states_per_eV_per_atom_in_ranges_from_the_fermi_level": {"−1.5 to 0 eV": 2.13, "−0.3 to 0 eV": 1.66, "0 to 0.3 eV": 0.66, "0 to 1.5 eV": 0.39}, "shares_at_the_fermi_level_percent": {"Ni 3d": 69, "Cu 3d": 16, "the rest": 15}, "states_at_the_fermi_level_per_eV_per_atom_of_its_element": {"Ni 3d": 1.28, "Cu 3d": 0.29}}, "ground_state": {"method": "r²SCAN", "program": "our DFT code", "energy_above_hull_meV_per_atom": 80, "magnetic_order": "ferromagnetic"}, "notes_on_the_results": {"notes": ["Within 1.5 eV of the Fermi level the density of states, per eV and atom and averaged over about 0.1 eV, is highest (2.80) at −0.55 eV. Within 1.5 eV of the Fermi level it is lowest (0.26) at +1.15 eV.", "The remaining notes are on the crystal's structure and ground state.", "Another structure of this formula, one from the Materials Project in space group R-3m, lies 41 meV per atom below the crystal.", "DFT often gives a metal weak moments that the real one lacks, so this one's may not be real."]}, "run_times": {"this_property": ["Our DFT code, r²SCAN single point with density of states (2 atoms, 1,960 k-points, 12,844-point k-mesh for the density of states, spin-polarised): 29 s on 4 vCPUs (AMD EPYC)."]}}